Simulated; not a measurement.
{"formula": "KVOF4", "space_group": "P2_1/c", "property": "Bader charges", "method": {"name": "r²SCAN, with Bader's analysis of the density", "program": "our DFT code", "known_error": "In our tests on over 100 crystals, our DFT code's and VASP's mean charges of an element differed by 0.01 e in the median, and by about 0.3 e at most, in perchlorates, where our DFT code's match a calculation with all the electrons."}, "notes": ["Sites are numbered by element in the order of the structure's list, and are given only where an element's atoms differ by 0.05 e or more.", "A Bader charge is not an oxidation state: in a salt it's usually smaller, and in an alloy it also counts how the atoms share the space.", "Our own script averages the atoms' charges, and gives any maximum of the density on a bond between two like atoms of a non-metal or metalloid to those atoms.", "The remaining notes are on the crystal's structure and ground state.", "In a chromate or an alkali metal's vanadate, the gap in r²SCAN can be too wide, as four were by 15 to 23% in our tests."], "values": {"mean_charges_e": {"K": 0.93, "V": 2.45, "O": -0.71, "F": -0.67}, "charges_of_unlike_sites_e": {"F1": -0.65, "F2": -0.66, "F3": -0.65, "F4": -0.71}, "mean_basin_volumes_Å3": {"K": 19.6, "V": 6.3, "O": 17.3, "F": 14.4}}, "structure": {"cell": {"a": 5.516, "b": 13.474, "c": 5.453, "beta": 95.6}, "sites": [["K", "4e", 0.2284, 0.1196, 0.0134], ["V", "4e", 0.2924, 0.6452, 0.977], ["O", "4e", 0.2122, 0.5837, 0.2001], ["F", "4e", 0.0261, 0.7181, 0.8822], ["F", "4e", 0.2108, 0.5639, 0.7185], ["F", "4e", 0.396, 0.1078, 0.5322], ["F", "4e", 0.4226, 0.7434, 0.6424]], "relaxed_in": "r²SCAN", "starting_structure": "a calculated one from the Materials Project"}, "ground_state": {"method": "r²SCAN", "program": "our DFT code", "energy_above_hull_meV_per_atom": 0, "magnetic_order": "none"}, "run_times": {"this_property": ["Our DFT code, r²SCAN single point with Bader charges (28 atoms, 100 k-points): 16 s on 16 vCPUs (AMD EPYC)."]}}